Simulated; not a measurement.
{"formula": "YCo2Ge2", "space_group": "I4/mmm", "property": "surface energy and work function", "of": {"face": "(0 0 1)", "terminations": ["Ge, with 2 Co at 1.18 Å beneath it as cut", "Y, with Ge at 1.29 Å beneath it as cut"]}, "method": {"name": "r²SCAN on a slab", "program": "dft", "known_error": "In our r²SCAN tests on four faces of Fe and Ni, work functions were 0.25 to 1.0 eV too low, and Fe's mean surface energy matched measurement; other magnets' are untested."}, "notes": ["Those differ slightly, which adds to the error of any difference between the runs, and can by itself fail a check.", "The slab was started in the crystal's magnetic order, and no other was tried at the face.", "The surface stress is rough: in our test on one face of a metal, it went from 0.8 to 1.9 N/m with the mesh and the thickness.", "The moments are sizes, for each element's outermost atoms, however deep those lie. Each is within a sphere whose radius is about 0.4 of its atom's shortest bond, so a change in that bond at the face changes the value by that alone.", "The slab's two sides differ, so its energy and stress are their means, and any pair of numbers is in the order of the terminations.", "The slab is bare and stoichiometric. A learned potential (PET-OMat) chose its cut and starting positions, from which r²SCAN relaxed it, with its middle held. A reconstruction may have been missed, and no other thickness was tried.", "The remaining notes are on the crystal's structure and ground state.", "r²SCAN can give a metal moments that are too large, or that the real one lacks, and can choose the wrong order."], "caution": "The crystal's structure or ground state is in some doubt; see the notes after the results.", "values": {"mean_surface_energy_J_per_m2": 1.45, "work_function_eV": [4.72, 2.72], "mean_tensile_surface_stress_averaged_over_directions_N_per_m": 0.3, "outer_atoms_move_out_from_slab_middle_A": [{"Ge": -0.1}, {"Y": -0.41}], "moment_within_spheres_of_topmost_atoms_μB": [{"Co": 0.75}, {"Co": 1.01}], "their_moment_within_spheres_in_the_crystal_μB": [{"Co": 0.92}, {"Co": 0.92}]}, "structure": {"cell": {"a": 4.003, "c": 9.853}, "sites": [["Y", "2a", 0, 0, 0], ["Co", "4d", 0, 0.5, 0.25], ["Ge", "4e", 0, 0, 0.3694]], "relaxed_in": "r²SCAN", "starting_structure": "a calculated one from the Materials Project", "slab": {"atoms": 30, "thickness_A": 14.8, "surface_cell": {"a": 5.72, "b": 5.6, "gamma": 90.0}}}, "ground_state": {"method": "r²SCAN", "program": "dft", "energy_above_hull_meV_per_atom": 0, "magnetic_order": "antiferromagnetic"}, "notes_on_the_results": {"notes": ["The cut breaks 25.0 Y–Co (3.17 Å), 25.0 Y–Ge (3.08 to 3.14 Å) and 6.2 Ge–Ge (2.57 Å) bonds per nm², for the two new faces together.", "Another cut of this face gives 1.51 J/m².", "The remaining notes are on the crystal's structure and ground state.", "In its magnetic order, a distortion strains the crystal by up to 1.1%, which is averaged out in the structure that is given."]}, "run_times": {"this_property": ["The learned potential PET-OMat, first guess at the structure, which DFT may not use (10 atoms): 11 s on 4 vCPUs (AMD EPYC).", "The learned potential PET-OMat, screening and relaxations of candidate slabs, 3 runs (at most 96 atoms): from 39 s (1 face) to 2.7 min (12 faces) on 16 vCPUs, summing to 4.2 min.", "r²SCAN relaxation in a fixed cell, 4 runs (spin-polarised, cell with vacuum): from 1.8 min (30 atoms, 49 k-points, 4 steps) to 10 min (30 atoms, 35 k-points, 7 steps) on 16 vCPUs, summing to 23 min.", "r²SCAN single point (30 atoms, 100 k-points, spin-polarised, cell with vacuum): 15 min on 16 vCPUs (AMD EPYC).", "r²SCAN single point (60 atoms, 35 k-points, spin-polarised, cell with vacuum): 15 min on 32 vCPUs (AMD EPYC).", "r²SCAN single point, 2 runs (10 atoms, spin-polarised): 3.5 min (1,400 k-points) and 7.0 min (1,274 k-points) on 4 vCPUs (Intel Xeon).", "r²SCAN single point, 5 runs (spin-polarised): from 74 s (20 atoms, 700 k-points) to 4.3 min (60 atoms, 50 k-points, cell with vacuum) on 16 vCPUs (AMD EPYC), summing to 12 min.", "r²SCAN single point (30 atoms, 70 k-points, spin-polarised, cell with vacuum): 10 s on one H100 GPU.", "r²SCAN relaxation in a fixed cell (60 atoms, 20 k-points, spin-polarised, cell with vacuum, 6 steps): 1.7 h on 16 vCPUs (AMD EPYC).", "Together these used 51 vCPU-hours and 10 s of an H100.", "These runs were for 5 cuts of its faces together."]}}